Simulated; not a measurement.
{"formula": "Ti2Pd3Cu4", "space_group": "C2/m", "property": "relaxed structure and formation energy", "method": {"name": "r²SCAN", "program": "dft", "known_error": "On alloys and other crystals with few anions or none in our tests, it missed measured formation enthalpies by 0.05 eV per atom and volumes by 1.5% on average. Its competing phases and elements may have used any of our builds. Put on one zero, their energies agreed within 0.13 meV per atom in nine of ten, but about one magnetic run in fifty ended in another state."}, "notes": ["A learned potential took the relaxation's first steps, and DFT finished it. No distortion of lower symmetry was looked for, except any that an order of spins or orbitals brings, so the crystal may be unstable against one.", "The hull is built from a list of measured and predicted phases of these elements, in the same method. Most of those were relaxed by a learned potential and then loosely by DFT, which in a few left the potential's cell as it was.", "In our tests the cohesive energies of 22 transition metals missed by 0.4 eV per atom on average, and a compound carries its elements' errors in proportion.", "The states at the Fermi level are averaged over about 0.1 eV.", "A label such as Pd1 counts that element's sites, in the structure's order.", "The formation energy is relative to ω-Ti (lower in r²SCAN than its usual form), fcc Pd (ferromagnetic in r²SCAN, unlike the real metal; the moments lower that metal by about 10 meV per Pd atom) and fcc Cu.", "Our list of phases has no other structure of this formula, so none was compared."], "values": {"formation_energy_eV_per_atom": -0.348, "energy_above_hull_meV_per_atom": 40, "cohesive_energy_eV_per_atom": 4.49, "band_gap_eV": 0.0, "states_at_fermi_level_per_eV_per_atom": 0.38, "unenhanced_sommerfeld_coefficient_mJ_per_K2_per_mol_of_atoms": 0.88, "density_g_per_cm3": 9.13, "volume_Å3_per_atom": 13.52, "magnetic_order": "none", "dimensions_of_bonding": 3, "is_polar": false, "nearest_neighbours_Å": {"Ti–Pd": 2.55, "Cu–Cu": 2.58}, "neighbours": {"Ti": "5 Pd (2 at 2.55, 2 at 2.64 and 1 at 2.76 Å) and 7 Cu at 2.65 to 2.74 Å [cuboctahedron]", "Pd1": "4 Ti at 2.64 Å and 8 Cu (2 at 2.68, 4 at 2.69 and 2 at 2.70 Å) [cuboctahedron]", "Pd2": "3 Ti (2 at 2.55 and 1 at 2.76 Å), 6 Cu at 2.67 to 2.73 Å and 3 Pd (1 at 2.74 and 2 at 2.77 Å) [cuboctahedron]", "Cu1": "3 Cu (2 at 2.59 and 1 at 2.80 Å), 3 Ti (1 at 2.65 and 2 at 2.69 Å) and 6 Pd at 2.67 to 2.73 Å [cuboctahedron]", "Cu2": "4 Cu (2 at 2.58 and 2 at 2.59 Å), 4 Pd (1 at 2.68, 2 at 2.69 and 1 at 2.70 Å) and 4 Ti (1 at 2.71, 1 at 2.72 and 2 at 2.74 Å) [cuboctahedron]"}, "shortest_distances_of_other_pairs_Å": {"Ti–Ti": 3.7}, "lowest_mixture_of_other_formulas": [{"formula": "TiPd2Cu", "space_group": "I4/mmm", "share_of_atoms": 0.444, "formation_energy_eV_per_atom": -0.532, "structure_is_from": "Alexandria"}, {"formula": "TiPdCu", "space_group": "Pnma", "share_of_atoms": 0.333, "formation_energy_eV_per_atom": -0.456, "structure_is_by_analogy": true}, {"formula": "Cu", "share_of_atoms": 0.222}], "energy_above_that_mixture_meV_per_atom": 40}, "structure": {"cell": {"a": 8.702, "b": 3.696, "c": 8.151, "beta": 111.77}, "sites": [["Ti", "4i", 0.3326, 0, 0.7728], ["Pd", "2a", 0, 0, 0], ["Pd", "4i", 0.3304, 0, 0.4336], ["Cu", "4i", 0.0063, 0, 0.6738], ["Cu", "4i", 0.3327, 0, 0.1063]], "relaxed_in": "r²SCAN", "before_relaxation": {"source": "a calculated one from the Alexandria database", "space_group": "C2/m", "cell": {"a": 8.793, "b": 3.75, "c": 8.213, "beta": 111.92}, "sites": [["Ti", "4i", 0.3324, 0, 0.7725], ["Pd", "2a", 0, 0, 0], ["Pd", "4i", 0.3299, 0, 0.4337], ["Cu", "4i", 0.0062, 0, 0.6737], ["Cu", "4i", 0.3328, 0, 0.1065]]}}, "notes_on_the_results": {"notes": ["No lower state came from starting with parallel or opposed spins."]}, "run_times": {"relaxation_and_ground_state": ["The learned potential PET-MAD, first guess at the structure, which DFT may not use (9 atoms): 10 s on 4 vCPUs (AMD EPYC).", "r²SCAN single point, 3 runs (9 atoms): from 15 s (72 k-points, spin-polarised) to 16 s (320 k-points, light settings) on 4 vCPUs (AMD EPYC), summing to 46 s.", "r²SCAN single point, 9 runs: from 8 s (9 atoms, 288 k-points, spin-polarised, light settings) to 37 s (18 atoms, 144 k-points, spin-polarised, light settings) on 16 vCPUs (AMD EPYC), summing to 2.5 min.", "r²SCAN relaxation (9 atoms, 320 k-points, 5 steps): 11 s on 16 vCPUs (AMD EPYC).", "r²SCAN single point with band energies (9 atoms, 450 k-points, bands at 482 k-points): 17 s on 16 vCPUs (AMD EPYC).", "Together these used 52 vCPU-minutes."]}}